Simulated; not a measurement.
{"material": "Cu(001) on Al₂O₃(0001) (corundum structure)", "family": "metal films on oxides and halides", "design": {"metal": "Cu(001)", "substrate": "Al2O3(0001)"}, "interface": "Cu(001) on Al₂O₃(0001) (corundum structure)", "metal_structure": "fcc", "model": "A clean film on a clean face, at 0 K. It is strained to a common cell with at least six of its atoms to a layer, and never to a smaller one or a multiple of that, even where the two lattices match, so it usually meets the face at many different sites. The work of adhesion is the work to part them, or twice the metal's surface energy if that is less. The contact angle follows from it by the Young–Dupré equation.", "method": "r²SCAN+rVV10 with PAW at 450 eV, in the DFT code. The learned potential PET-MAD searched for the face's reconstruction and the film's placing, and DFT relaxed the lowest that it found, with the ceramic's lower half held and the film's outer layers rigid. There is no dipole correction. Each material's crystal and surface energy, and an insulator's band edges, were calculated once beforehand, and aren't among this design's timed runs.", "check_against_measurements": {"summary": "The work of adhesion was compared with published wetting, mostly read at second hand (Harding 1970, Ogino 1973, Li 1992, Gladkikh 2015, and others). Nearly all is of liquid drops, whose works were divided by 0.78, the median ratio of the liquids' measured tensions to the calculated surface energies. On 46 pairs, changes were 0.73 J/m² off, against 0.84 for predicting none, but changes of substrate alone were no better than predicting none, and Fe, Co and Ni on silica came out about 1 J/m² too low. So the least change is supported only for a change of metal. A single contact angle, fitted to all pairs, does better, at 0.60. Pairs that reacted in the laboratory were left out, though some are allowed here, such as Ti on MgO. The angle was not scored, and the height and the barrier are unchecked. Three pairs that were found later, on Y₂O₃ and BaTiO₃, were missed by 0.4 to 0.6 J/m², and leave those figures nearly as they are. Only 16 of the listed crystals were compared, so the rest are unchecked, as are films of Sb, Bi and compounds.", "properties": {"work of adhesion": {"bar": "missed, with an error in a change of 0.73 J/m² where at most 0.45 was allowed, and 73% of signs right where 80% were needed", "least_change_taken_as_resolved": "0.8 J/m²"}}, "failed": {"a work of adhesion's change between two substrates": "an error in a change of 0.68 J/m², against a bar of 0.45 and 0.60 for predicting no change"}}, "known_limit": "The work to part is the strained film's, while the metal's surface energy is the unstrained one. The contact angle, the cap on the work of adhesion and any interface energy therefore mix the two, and may be biased where the strain changes the film's area by over 5%, as it does in this cell. The size of that bias wasn't calculated.", "work_of_adhesion_J_per_m2": 1.26, "work_to_part_J_per_m2": 1.26, "work_to_part_before_sides_relax_J_per_m2": 1.68, "work_to_part_by_PET_MAD_J_per_m2": 0.93, "contact_angle_degrees": 112, "metal_surface_energy_J_per_m2": 2.02, "ceramic_surface_energy_mean_of_both_faces_J_per_m2": 2.13, "first_layer_above_highest_ceramic_atom_angstrom": 1.99, "first_layer_to_nearest_ceramic_atom": {"Cu–Al": {"least_angstrom": 2.4, "mean_angstrom": 2.62}, "Cu–O": {"least_angstrom": 2.27, "mean_angstrom": 2.54}}, "in_the_top_angstrom_of_a_cell_of_the_bare_face": "1 Al and 3 O", "area_angstrom2": 58.7, "film_principal_strains": [-0.0193, -0.0563], "angle_as_laid_between_film_shortest_in_plane_bond_and_face_shortest_repeat_degrees": 0.0, "k_mesh": [5, 2, 1], "electron_barrier_with_HSE06_edges_eV": 4.88, "ceramic_HSE06_gap_on_its_mesh_eV": 8.16, "barrier_range_over_the_middle_atoms_eV": 0.25, "barrier_definition": "The bulk's HSE06 conduction edge, lined up on the electrostatic potential at the slab's middle atoms, less the slab's r²SCAN+rVV10 Fermi level. The range is the span of those atoms' line-ups. That span is between single sites of a thin, relaxed slab, and isn't the mean's error. In 173 test designs the innermost atoms alone moved the mean by at most about 0.25 eV.", "bulk_HSE06_and_r2SCAN_edges_seconds_on_16_CPUs": 27, "structure_relaxed_by_PET_MAD": {"cell_angstrom": [[4.752, 0.0, 0.0], [2.376, 12.346, 0.0], [0.0, 0.0, 25.68]], "elements": ["Al", "Al", "Al", "O", "O", "O", "O", "O", "O", "O", "O", "O", "Al", "Al", "Al", "Al", "Al", "Al", "O", "O", "O", "O", "O", "O", "O", "O", "O", "Al", "Al", "Al", "Al", "Al", "Al", "O", "O", "O", "O", "O", "O", "O", "O", "O", "Al", "Al", "Al", "Al", "Al", "Al", "O", "O", "O", "O", "O", "O", "O", "O", "O", "Al", "Al", "Al", "Cu", "Cu", "Cu", "Cu", "Cu", "Cu", "Cu", "Cu", "Cu", "Cu", "Cu", "Cu", "Cu", "Cu", "Cu", "Cu", "Cu", "Cu", "Cu", "Cu", "Cu", "Cu", "Cu", "Cu", "Cu", "Cu", "Cu", "Cu", "Cu", "Cu", "Cu", "Cu", "Cu", "Cu", "Cu", "Cu", "Cu", "Cu", "Cu", "Cu"], "positions_angstrom": [[4.75, 2.741, 5.5], [2.374, 6.857, 5.5], [4.75, 10.972, 5.5], [3.876, 1.307, 5.658], [1.5, 5.422, 5.658], [3.876, 9.538, 5.658], [1.678, 2.702, 5.659], [4.054, 6.817, 5.659], [6.43, 10.933, 5.659], [1.569, 0.101, 5.658], [3.945, 4.216, 5.658], [6.321, 8.332, 5.658], [7.127, 12.344, 6.536], [2.374, 4.114, 6.536], [4.75, 8.229, 6.536], [2.375, 1.37, 6.803], [4.751, 5.486, 6.803], [2.375, 9.601, 6.803], [5.649, 12.342, 7.804], [0.897, 4.111, 7.804], [3.273, 8.226, 7.804], [3.118, 2.836, 7.804], [5.494, 6.952, 7.804], [3.118, 11.067, 7.804], [0.735, 1.281, 7.804], [3.111, 5.396, 7.804], [5.487, 9.512, 7.804], [4.752, 2.744, 8.661], [2.376, 6.859, 8.661], [4.752, 10.974, 8.661], [-0.001, 0.003, 9.146], [2.374, 4.116, 9.142], [4.753, 8.227, 9.147], [1.471, 2.74, 9.982], [3.843, 6.854, 9.994], [6.23, 10.974, 10.004], [4.013, 4.022, 9.993], [1.646, 8.144, 9.995], [4.022, 12.244, 9.995], [3.999, 1.471, 9.989], [1.639, 5.586, 9.985], [4.016, 9.694, 10.004], [2.369, 1.38, 10.968], [4.752, 5.487, 10.966], [2.378, 9.596, 10.969], [4.746, 2.746, 11.241], [2.374, 6.848, 11.249], [4.754, 10.979, 11.245], [0.866, 1.42, 12.096], [3.24, 5.539, 12.169], [5.619, 9.672, 12.16], [3.08, 0.041, 12.17], [5.46, 4.156, 12.122], [3.076, 8.255, 12.172], [3.182, 2.651, 12.166], [5.543, 6.763, 12.106], [3.181, 10.864, 12.158], [7.143, 12.352, 12.596], [2.359, 4.111, 12.607], [4.763, 8.222, 12.6], [5.305, 12.546, 14.482], [7.69, 12.901, 14.871], [7.998, 15.273, 14.652], [7.994, 17.687, 14.594], [7.69, 20.056, 14.88], [8.047, 22.384, 14.466], [5.622, 15.119, 14.602], [5.621, 17.821, 14.588], [10.061, 20.408, 14.505], [10.42, 22.911, 14.458], [4.269, 11.551, 16.508], [6.614, 11.476, 16.465], [6.641, 14.05, 16.592], [6.756, 16.484, 16.455], [6.632, 18.907, 16.588], [6.615, 21.483, 16.469], [9.061, 14.016, 16.51], [9.152, 16.482, 16.462], [9.052, 18.929, 16.5], [9.021, 21.403, 16.519], [5.472, 12.775, 18.4], [7.848, 12.775, 18.4], [7.848, 15.244, 18.4], [7.848, 17.714, 18.4], [7.848, 20.183, 18.4], [7.848, 22.652, 18.4], [5.472, 15.244, 18.4], [5.472, 17.714, 18.4], [10.224, 20.183, 18.4], [10.224, 22.652, 18.4], [4.284, 11.54, 20.18], [6.66, 11.54, 20.18], [6.66, 14.01, 20.18], [6.66, 16.479, 20.18], [6.66, 18.948, 20.18], [6.66, 21.418, 20.18], [9.036, 14.01, 20.18], [9.036, 16.479, 20.18], [9.036, 18.948, 20.18], [9.036, 21.418, 20.18]]}, "structure_relaxed_by_DFT": {"cell_angstrom": [[4.752, 0.0, 0.0], [2.376, 12.346, 0.0], [0.0, 0.0, 25.68]], "elements": ["Al", "Al", "Al", "O", "O", "O", "O", "O", "O", "O", "O", "O", "Al", "Al", "Al", "Al", "Al", "Al", "O", "O", "O", "O", "O", "O", "O", "O", "O", "Al", "Al", "Al", "Al", "Al", "Al", "O", "O", "O", "O", "O", "O", "O", "O", "O", "Al", "Al", "Al", "Al", "Al", "Al", "O", "O", "O", "O", "O", "O", "O", "O", "O", "Al", "Al", "Al", "Cu", "Cu", "Cu", "Cu", "Cu", "Cu", "Cu", "Cu", "Cu", "Cu", "Cu", "Cu", "Cu", "Cu", "Cu", "Cu", "Cu", "Cu", "Cu", "Cu", "Cu", "Cu", "Cu", "Cu", "Cu", "Cu", "Cu", "Cu", "Cu", "Cu", "Cu", "Cu", "Cu", "Cu", "Cu", "Cu", "Cu", "Cu", "Cu", "Cu"], "positions_angstrom": [[4.75, 2.741, 5.5], [2.374, 6.857, 5.5], [4.75, 10.972, 5.5], [3.876, 1.307, 5.658], [1.5, 5.422, 5.658], [3.876, 9.538, 5.658], [1.678, 2.702, 5.659], [4.054, 6.817, 5.659], [6.43, 10.933, 5.659], [1.569, 0.101, 5.658], [3.945, 4.216, 5.658], [6.321, 8.332, 5.658], [7.127, 12.344, 6.536], [2.374, 4.114, 6.536], [4.75, 8.229, 6.536], [2.375, 1.37, 6.803], [4.751, 5.486, 6.803], [2.375, 9.601, 6.803], [5.649, 12.342, 7.804], [0.897, 4.111, 7.804], [3.273, 8.226, 7.804], [3.118, 2.836, 7.804], [5.494, 6.952, 7.804], [3.118, 11.067, 7.804], [0.735, 1.281, 7.804], [3.111, 5.396, 7.804], [5.487, 9.512, 7.804], [4.752, 2.744, 8.661], [2.376, 6.859, 8.661], [4.752, 10.974, 8.661], [-0.003, 0.004, 9.131], [2.37, 4.116, 9.124], [4.75, 8.227, 9.131], [1.466, 2.742, 9.975], [3.837, 6.855, 9.989], [6.228, 10.974, 10.004], [4.005, 4.022, 9.986], [1.64, 8.147, 9.992], [4.016, 12.242, 9.992], [3.994, 1.47, 9.984], [1.636, 5.586, 9.978], [4.015, 9.694, 10.004], [2.361, 1.382, 10.961], [4.745, 5.485, 10.954], [2.374, 9.595, 10.967], [4.736, 2.747, 11.229], [2.365, 6.847, 11.24], [4.75, 10.982, 11.24], [0.861, 1.427, 12.082], [3.229, 5.538, 12.163], [5.614, 9.676, 12.164], [3.074, 0.047, 12.155], [5.442, 4.158, 12.1], [3.068, 8.256, 12.154], [3.172, 2.656, 12.154], [5.536, 6.761, 12.088], [3.179, 10.864, 12.159], [7.135, 12.359, 12.566], [2.336, 4.111, 12.583], [4.752, 8.217, 12.568], [5.373, 12.563, 14.491], [7.761, 12.896, 14.817], [7.96, 15.271, 14.618], [7.981, 17.677, 14.574], [7.764, 20.052, 14.823], [8.044, 22.393, 14.408], [5.588, 15.121, 14.56], [5.614, 17.835, 14.532], [10.132, 20.389, 14.514], [10.418, 22.894, 14.408], [4.287, 11.536, 16.458], [6.64, 11.479, 16.399], [6.649, 14.039, 16.51], [6.725, 16.481, 16.421], [6.652, 18.912, 16.509], [6.641, 21.476, 16.403], [9.066, 14.018, 16.477], [9.125, 16.482, 16.405], [9.07, 18.93, 16.467], [9.037, 21.418, 16.467], [5.483, 12.774, 18.339], [7.859, 12.774, 18.339], [7.859, 15.243, 18.339], [7.859, 17.713, 18.339], [7.859, 20.182, 18.339], [7.859, 22.651, 18.339], [5.483, 15.243, 18.339], [5.483, 17.713, 18.339], [10.236, 20.182, 18.339], [10.236, 22.651, 18.339], [4.295, 11.539, 20.119], [6.671, 11.539, 20.119], [6.671, 14.009, 20.119], [6.671, 16.478, 20.119], [6.671, 18.947, 20.119], [6.671, 21.416, 20.119], [9.047, 14.009, 20.119], [9.047, 16.478, 20.119], [9.047, 18.947, 20.119], [9.047, 21.416, 20.119]]}, "notes_on_the_results": {"warnings": ["The ceramic's highest atom, from which the height is taken, is one Al that stands 0.30 Å higher than the top of the bare face. It needn't have risen alone."]}, "run_times": ["search of a film's placings with PET-MAD (100 atoms): 86 s on 16 vCPUs (Intel Xeon).", "r²SCAN+rVV10 relaxation of a slab, 5 runs (40 to 100 atoms): 75 to 182 s each on 16 vCPUs (AMD EPYC, Intel Xeon).", "r²SCAN+rVV10 levels of a slab (100 atoms): 55 s on 16 vCPUs (AMD EPYC)."]}